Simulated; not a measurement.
{"conductor": "ScAl (CsCl type)", "space_group": "Pm-3m (221)", "shape": "a free-standing wire along [111]", "atoms_in_the_bare_cut's_repeat": "Al19Sc19", "nominal_diameter_nm_at_r²SCAN's_lattice": 1.26, "series": ["The wires of ScAl (CsCl type) along [111]", "Conductors' bare wires of about 1.25 nm in diameter"], "about": "The ballistic conductance counts the channels that are open along the current, with the atoms at rest. It's the most that this perfect periodic structure could pass, with ideal contacts, and isn't a resistivity: a real line conducts far less once it's longer than a mean free path, and roughness can scatter its surface's states most.", "method": "Plane-wave PAW DFT in VASP, in r²SCAN, PBEsol and RPBE, at 450 eV, with the datasets Al and Sc_sv, about 11 Å of vacuum and no dipole correction. The structure is r²SCAN's, and in PBEsol and RPBE it's scaled evenly to that method's own bulk volume, without being relaxed again. The self-consistent run, which gives the work function, has a Gaussian smearing of 0.06 eV, and k-points that span 60 Å or more. In its fixed potential we took the bands and their slopes at 33 k-points in r²SCAN, on a mesh that is 3 times as fine near the Fermi level. Our own script then continued each level linearly across its cell of that mesh, found the chemical potential at 300 K, and averaged the number of open channels over the electrons' energies. The bulk's values are calculated likewise, along the same direction. The nominal diameter and cross-section are those of a cylinder that holds the conductor's atoms at the bulk's mean volume for an atom. The excess energy is at 0 K, over as much of the bulk crystal as its atoms make. 1 fΩ m² is 10⁻¹⁵ Ω m², and one quantum is 77.5 µS.", "structure_found_by": "Of the round cuts of about this diameter through the crystal, we took the one that breaks the fewest bonds for its girth and keeps near the formula, by a count of bonds and not by DFT. It keeps r²SCAN's bulk lattice along its axis, in the shortest repeat. PBEsol relaxed all its atoms, both as cut and from a shaken start with no symmetry. The shaken one ended 1.063 eV lower, and r²SCAN then relaxed that. Longer repeats and other packings weren't searched, so it needn't be the lowest form, and a real wire might reconstruct or break up. r²SCAN's relaxation has 0.1 eV of smearing, and k-points that span 80 Å or more. With those it also tried a start with parallel moments and one with mixed signs. The cell is 0.107 eV lower with moments, so it was relaxed again with them, and the other methods start from those. Each method's final run also started from larger moments, whose state is taken, with no further relaxation, if it's over 3 meV lower. Another magnetic order may be lower still.", "tests": "Our sums gave free electrons' exact conductance within 1% in one, two and three dimensions, but they can miscount at a node or a small gap, usually upwards, unless the mesh there is very fine. Several metals' bulk conductances are within about 1% of those that a second code, our DFT code, gave by another method, and CoSi's and CuAl2's within 3%. A finer mesh moved most tested bulks' by at most about 1%. In six wires, of Cu, Ru, Mo, NiAl, CoSi and NbAs, a cutoff of 600 eV, 5 Å more vacuum or denser k-points in the self-consistent run moved r²SCAN's conductance by at most 1.3%, its excess energy by 0.2% and its work function by 0.09 eV (2%). Two other settings matter more. ", "lab_check": "The conductance hasn't been checked against measurements. The work functions missed our check, on 24 clean faces of ten elements, in films of 1.5 nm or more, against Derry, Kern and Worth's recommended values (as arXiv:1902.07811 quotes them). On average r²SCAN's were 0.28 eV (5.9%) off, PBEsol's 0.20 eV (4.2%) and RPBE's 0.41 eV (8.7%), mostly too low, where our mark was 5%. Their changes between faces were 38 to 43% off, against a mark of 35%, though about 89% had the right sign.", "doubts": ["Some of these results are doubtful; see the notes after them."], "results": {"r²SCAN": {"ballistic_conductance_along": {"[111]": {"in_quanta_of_2e2_over_h": 4.14, "per_area_of_the_cross_section_per_fOhm_m2": 0.257, "the_bulk's_per_fOhm_m2": 0.38, "over_the_bulk's": 0.675, "quanta_with_the_chemical_potential_shifted_by_eV": {"-0.2": 3.71, "-0.1": 4.3, "+0.1": 2.07, "+0.2": 3.39}, "percent_in_the_up_spin": 60, "conductivity_over_the_bulk's_if_all_states_had_one_lifetime": 0.275}}, "density_of_states_at_the_chemical_potential_per_eV_and_atom_of_the_conductor": 0.615, "the_bulk's_density_of_states": 0.358, "work_function_eV": 3.53, "excess_energy_eV_per_atom": 0.525, "excess_energy_per_nominal_surface_J_m2": 1.38, "moments_in_the_atoms'_spheres_muB": {"least": -0.14, "most": 0.18, "sum": 2.13}}, "PBEsol": {"lengths_scaled_by": 0.992, "ballistic_conductance_along": {"[111]": {"in_quanta_of_2e2_over_h": 5.6, "per_area_of_the_cross_section_per_fOhm_m2": 0.353, "the_bulk's_per_fOhm_m2": 0.375, "over_the_bulk's": 0.941, "quanta_with_the_chemical_potential_shifted_by_eV": {"-0.2": 3.77, "-0.1": 4.17, "+0.1": 4.64, "+0.2": 2.81}, "conductivity_over_the_bulk's_if_all_states_had_one_lifetime": 0.295}}, "density_of_states_at_the_chemical_potential_per_eV_and_atom_of_the_conductor": 1.19, "the_bulk's_density_of_states": 0.38, "work_function_eV": 3.54, "excess_energy_eV_per_atom": 0.562, "excess_energy_per_nominal_surface_J_m2": 1.5, "moments_in_the_atoms'_spheres_muB": "none"}, "RPBE": {"lengths_scaled_by": 1.011, "ballistic_conductance_along": {"[111]": {"in_quanta_of_2e2_over_h": 4.63, "per_area_of_the_cross_section_per_fOhm_m2": 0.281, "the_bulk's_per_fOhm_m2": 0.382, "over_the_bulk's": 0.737, "quanta_with_the_chemical_potential_shifted_by_eV": {"-0.2": 3.54, "-0.1": 4.42, "+0.1": 3.5, "+0.2": 3.0}, "percent_in_the_up_spin": 62, "conductivity_over_the_bulk's_if_all_states_had_one_lifetime": 0.259}}, "density_of_states_at_the_chemical_potential_per_eV_and_atom_of_the_conductor": 0.876, "the_bulk's_density_of_states": 0.407, "work_function_eV": 3.38, "excess_energy_eV_per_atom": 0.456, "excess_energy_per_nominal_surface_J_m2": 1.17, "moments_in_the_atoms'_spheres_muB": {"least": -0.05, "most": 0.11, "sum": 1.57}}}, "agreement_on_the_conductance_per_area": {"[111]": {"range_across_methods_as_percent_of_their_mean": 33, "it_is": "below the bulk's in every method"}}, "inside_the_wire": {"about": "In r²SCAN. The shares of the conductance along [111] weigh each state by its projections on the atoms' spheres, which favour d orbitals.", "a_bond_joins_atoms_of_the_ideal_cut_within_A": 3.51, "percent_of_the_bulk's_bonds_lost": 23, "mean_change_in_a_bond's_length_percent": 1.3, "widest_distance_across_between_nuclei_A": 10.8, "percent_of_atoms_that_lost_a_bond": 63, "percent_of_the_conductance_on_those": 68}, "structure_in_r²SCAN": {"repeat_A": [[5.843, 0.0, 0.0]], "currents'_directions": {"[111]": [1.0, 0.0, 0.0]}, "atoms_A": [["Al", -0.003, 5.51, 9.526], ["Sc", 2.919, 5.512, 9.525], ["Sc", 4.951, 8.165, 9.754], ["Al", 3.742, 7.193, 7.127], ["Sc", 4.947, 3.986, 11.71], ["Sc", 0.89, 7.036, 7.342], ["Sc", 0.886, 2.855, 9.297], ["Al", 2.099, 8.43, 9.782], ["Al", 2.095, 3.829, 11.923], ["Al", 3.738, 2.593, 9.268], ["Sc", 0.891, 6.64, 11.938], ["Sc", 4.948, 4.382, 7.112], ["Al", 3.743, 6.749, 12.18], ["Al", 2.096, 4.273, 6.871], ["Sc", 3.635, 1.224, 12.135], ["Sc", 3.641, 9.918, 11.933], ["Sc", 2.201, 5.629, 14.543], ["Sc", 2.201, 9.799, 6.913], ["Sc", 3.637, 5.392, 4.508], ["Al", -0.718, 5.366, 14.314], ["Al", -0.718, 9.731, 7.256], ["Al", 0.711, 1.29, 11.795], ["Al", 0.714, 5.655, 4.737], ["Sc", 2.198, 1.106, 7.119], ["Al", 0.717, 9.587, 12.046], ["Al", -0.722, 1.435, 7.006], ["Sc", 5.177, 8.263, 4.873], ["Sc", 0.663, 10.916, 9.583], ["Sc", 0.662, 2.758, 14.177], ["Sc", 5.171, 0.105, 9.468], ["Al", 3.565, 10.713, 9.226], ["Al", 3.563, 3.168, 14.179], ["Al", 2.275, 7.853, 4.871], ["Sc", 5.178, 8.163, 14.235], ["Sc", 0.66, 2.857, 4.816], ["Al", 2.277, 8.371, 13.881], ["Al", 2.271, 0.308, 9.824], ["Al", 3.561, 2.651, 5.17]], "their_moments_muB": [0.0, -0.14, 0.07, 0.0, 0.07, 0.07, 0.07, 0.0, 0.0, 0.0, 0.07, 0.07, 0.0, 0.0, 0.17, 0.17, 0.17, 0.17, 0.17, -0.01, -0.01, -0.01, -0.01, 0.17, -0.01, -0.01, 0.15, 0.15, 0.15, 0.15, -0.01, -0.01, -0.01, 0.15, 0.15, -0.01, -0.01, -0.01]}, "notes_on_the_results": {"doubts": ["An atom moved by 0.8 Å from the ideal cut, so this has partly rebuilt itself, and may no longer have the named faces or the crystal's packing.", "It has moments in r²SCAN, unlike the bulk in these runs. r²SCAN tends to overestimate a metal's moments, so they may be too large or spurious.", "The methods differ by over half on the largest moment, which is part of their spread."]}, "run_times": ["r²SCAN relaxation of a bulk crystal, in VASP, 2 runs (2 atoms): 13 to 19 s each on 16 vCPUs (AMD EPYC, Intel Xeon).", "r²SCAN bands of a bulk crystal, in VASP (2 atoms): 175 s on 16 vCPUs (Intel Xeon).", "PBEsol relaxation of a bulk crystal, in VASP, 2 runs (2 atoms): 6 to 12 s each on 16 vCPUs (AMD EPYC, Intel Xeon).", "PBEsol bands of a bulk crystal, in VASP (2 atoms): 83 s on 16 vCPUs (AMD EPYC).", "RPBE relaxation of a bulk crystal, in VASP, 2 runs (2 atoms): 6 to 14 s each on 16 vCPUs (AMD EPYC, Intel Xeon).", "RPBE bands of a bulk crystal, in VASP (2 atoms): 83 s on 16 vCPUs (Intel Xeon).", "PBEsol relaxation of a wire, in VASP, which ended unfinished (38 atoms): 2,459 s on 32 vCPUs (AMD EPYC).", "PBEsol relaxation of a wire, in VASP, 2 runs (38 atoms): 817 to 1,106 s each on 32 vCPUs (AMD EPYC).", "r²SCAN relaxation of a wire, in VASP, 2 runs (38 atoms): 1,677 to 2,057 s each on 32 vCPUs (AMD EPYC).", "r²SCAN single point of a wire, in VASP, 3 runs (38 atoms): 1,112 to 4,171 s each on 32 vCPUs (AMD EPYC).", "r²SCAN bands of a wire, in VASP (38 atoms): 10,470 s on 32 vCPUs (AMD EPYC).", "r²SCAN single point of a bulk crystal, in VASP (2 atoms): 36 s on 16 vCPUs (Intel Xeon).", "PBEsol bands of a wire, in VASP (38 atoms): 6,287 s on 32 vCPUs (AMD EPYC).", "PBEsol single point of a wire, in VASP (38 atoms): 987 s on 32 vCPUs (AMD EPYC).", "PBEsol single point of a bulk crystal, in VASP (2 atoms): 17 s on 16 vCPUs (Intel Xeon).", "RPBE bands of a wire, in VASP (38 atoms): 5,901 s on 32 vCPUs (AMD EPYC).", "RPBE single point of a wire, in VASP (38 atoms): 717 s on 32 vCPUs (AMD EPYC).", "RPBE single point of a bulk crystal, in VASP (2 atoms): 34 s on 16 vCPUs (AMD EPYC)."]}